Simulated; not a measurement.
{"step": "Si2Cl6* → SiCl2SiCl3* + Cl*", "covered_by": "Me-amd*, 4 in the cell, or 2.7 a nm²", "abbreviations": {"Me-amd": "N,N'-dimethylacetamidinate, C4H9N2"}, "face": "CoSi₂(111)", "about": "Part of a network of reactions for the thermal atomic layer deposition of CoSi2 on itself. The slab was cut from the crystal at rev-vdW-DF2's lattice (a = 5.349 Å), and is 10.7 Å thick, with its lowest 50% of atoms held and Si outermost. In rev-vdW-DF2 it had the lowest surface energy of 18 endings of 9 low-index faces that aren't polar, each in its smallest cell, at chemical potentials midway between those of the film's equilibria with its two neighbouring solids. In rev-vdW-DF2's tests of this slab with Cl, CO and an adatom, a finer k-mesh than the energies' moved an energy of adsorption by up to 0.02 eV (1.6%), a wider cell (where the site was the same) by 0.01 eV (1.2%), and more held layers by 0.09 eV (7.5%), where the percentages are of those energies' mean size.", "method": "Plane-wave PAW DFT in our DFT code. rev-vdW-DF2 made the structures and vibrations, from starts that learned potentials proposed, and r²SCAN+rVV10, optB88-vdW and RPBE are single points on those structures. optB88-vdW is close kin to rev-vdW-DF2, so their agreement shows little. RPBE has no dispersion, so it binds large fragments too weakly, to the slab and to each other. A star marks what is adsorbed. Energies are electronic, with no zero-point energy unless they say so. PET-MAD ran with D3 dispersion. The slab is Co48Si96, with its lowest 72 atoms held, in a cell of 1.49 nm² by 32.5 Å, with a dipole correction. Its k-mesh is 2×2 shifted for structures and 3×3 shifted for energies, which are extrapolated from a Gaussian smearing of 0.2 eV. Each energy had a search for lower electronic states. rev-vdW-DF2's also tested for a magnet, and the other methods have spin only where it found one. In a bond or a structure the slab's atoms are marked (s) and the layer's (l), and z is from the slab's highest atom under the layer alone. Atoms count as bonded within 1.22 times the sum of their covalent radii plus 0.1 Å, and hollows of different stacking aren't told apart. Wavenumbers are with the slab held still, so by the reduced mass the stretch of a bond to one of its atoms is too low, by up to about half where that atom is much the lighter. The layer is held still too, so the stretch of a heavy atom's bond to one of its light atoms can be several times too low. The layer's copies are spectators, and whatever the equation names is added to them. Every structure has that same count, which stay whole on the slab but are arranged anew, and its energy is taken against the layer alone, as its own search arranged it, which needn't be the lowest way. What is added can squeeze the spectators into the rest of a small cell, which can cost more than on a wide face at this coverage. Only a metal atom that is added, bare or in a complex, may bond to spectators, and not if one of its ligands is their like. Any other bond to one counts as another species, and so as another step. Whether such a layer would form, or last at a process's temperature, isn't tested here. Each reactant and product is at its lowest found, in a cell of its own with the whole layer. But Si2Cl6* was sought by landing the free molecule, so a lower form may lie behind a barrier. A path may pass through such a form, and the values still count from the given one.", "the_layer_alone_in_rev-vdW-DF2": {"copies_by_their_bonds": {"N to 1 Co; N to 1 Si": 3, "N to 1 Co and 1 Si; N to 1 Si": 1}}, "search": "The learned potential PET-MAD began 18 scans and 40 guesses with the bonds half made, tried tops in 112 further arrangements of the spectators, and refined the lowest. DFT tried 3 of its lowest paths, and a lower one may exist. Moves between sites, of the spectators too, are taken to be faster than the step.", "known_errors": ["Against 15 barriers of small molecules on Ru, Rh, Ir and NiAl, derived from measurements (three are those of functionals that match molecular beams, one of them RPBE), the mean absolute error was 0.41 eV (46% of the mean size) in rev-vdW-DF2, 0.50 (55%) in r²SCAN+rVV10, 0.35 (39%) in optB88-vdW and 0.16 (18%) in RPBE. On average rev-vdW-DF2 put the 7 from the gas 0.56 eV (77%) too low, the 5 splittings on the surface 0.29 eV (31%) too low and the 3 recombinations 0.28 eV (22%) too high. In rev-vdW-DF2, 29 differences between them of over 0.2 eV (0.87 on average) were 58% off, and 86% had the right sign. So rev-vdW-DF2 missed our pass mark (0.2 eV and 25%, with differences under 50% off and 85% right in sign). RPBE met it. Trends between faces are barely tested. No measured case had a halogen, a precursor or a large ligand, or was on Mo or a silicide.", "That check is of clean faces. Among spectators only two values were checked, water's binding among O on Ru and CO's barrier to burning among O on Rh (with 0.44 of a layer, against the measured 0.5), and the mean absolute error was 0.18 eV (20% of the mean size) in rev-vdW-DF2, 0.33 (37%) in r²SCAN+rVV10, 0.18 (21%) in optB88-vdW and 0.27 (30%) in RPBE. These are too few for a pass.", "A lower arrangement may exist. A fragment that is no step's reactant has seldom had such a start.", "Of 161 random states and tops on covered faces, a search twice as long from another seed found one lower by over 0.1 eV for 29 (18%), by 1.12 eV at most, and only a higher one for 25. It found one for 1 of the 2 that had none.", "In 14 random cases with no spin in the narrower cells, VASP's r²SCAN+rVV10 gave the saddles' heights over their two ends within 0.008 eV of this program's on average (1.0% of their mean size), and 0.04 eV at worst."], "outcome": "The top is a saddle that was converged on DFT's forces, with a negative curvature along its mode. DFT relaxations from its two sides gave the structures before and after it. Those could stop at 0.05 eV/Å, so either may be a shelf and no true minimum.", "top_above_the_reactants_eV": {"covered": {"rev-vdW-DF2": 0.24, "r²SCAN+rVV10": 0.56, "optB88-vdW": 0.18, "RPBE": 0.39, "range": "0.38 eV, 111% of their mean size (0.38 eV without RPBE)"}, "clean": {"rev-vdW-DF2": 0.85, "r²SCAN+rVV10": 0.83, "optB88-vdW": 0.93, "RPBE": 1.33}}, "top_above_the_free_molecule_eV": {"covered": {"rev-vdW-DF2": -0.32, "r²SCAN+rVV10": -0.06, "optB88-vdW": -0.61, "RPBE": 1.12, "range": "1.73 eV, 328% of their mean size (0.55 eV without RPBE)", "signs": "differ, but only by RPBE's"}, "clean": {"rev-vdW-DF2": 0.36, "r²SCAN+rVV10": 0.32, "optB88-vdW": 0.28, "RPBE": 1.71}}, "rates": {"about": "By transition-state theory, at kT/h over the highest in free energy of the top and the two sides, with no tunnelling, diffusion or count of equivalent paths. Where two fragments meet, a constant is per site, and is to be multiplied by both coverages. The adsorbate's atoms vibrate harmonically on a rigid slab, with imaginary modes and those under 50 cm⁻¹ raised to that, which understates the entropy of what is loosely bound. They leave out the layer's own vibrations and the entropy of its arrangements. The products apart have no energy here, so no rise to them is counted.", "°C": [200, 300, 400], "forward": {"rev-vdW-DF2_zero_point_change_to_the_top_eV": -0.05, "rev-vdW-DF2_prefactor_over_the_top_at_300_°C_per_s": "7.3e+12", "log10_rate_constant_per_s": {"rev-vdW-DF2": [10.8, 11.2, 11.5], "r²SCAN+rVV10": [7.3, 8.3, 9.0], "optB88-vdW": [11.4, 11.7, 11.9], "RPBE": [9.1, 9.8, 10.3], "range": [4.1, 3.4, 2.9], "range_without_RPBE": [4.1, 3.4, 2.9]}}, "from_the_gas": {"about": "Of an ideal gas that is trapped at every collision, and then either leaves or takes this step, on 15 sites a nm². It assumes a free way to where the path begins, which may be a ready hole in the layer, so the real chance may be orders of magnitude lower.", "collisions_per_site_and_s_at_10_Pa": [4900.0, 4500.0, 4100.0], "log10_chance_per_collision_if_the_way_in_is_free": {"rev-vdW-DF2": [-0.6, -0.9, -1.2], "r²SCAN+rVV10": [-3.3, -3.2, -3.1], "optB88-vdW": [0.0, 0.0, 0.0], "RPBE": [-15.8, -13.6, -12.0], "range": [15.8, 13.6, 12.0], "range_without_RPBE": [3.3, 3.2, 3.1]}}}, "in_rev-vdW-DF2": {"apart": {"Si2Cl6*": "it lies clear of the slab", "Cl*": "Cl to 1 Si"}, "along_the_path": {"before": {"eV_against_the_top_on_the_structures_mesh": -0.18, "parting_Cl1–Si2_Å": 2.05, "bonded": "it lies clear of the slab"}, "top": {"eV_against_the_top_on_the_structures_mesh": 0.0, "parting_Cl1–Si2_Å": 2.37, "bonded": "Cl to 1 Si"}, "after": {"eV_against_the_top_on_the_structures_mesh": -0.42, "parting_Cl1–Si2_Å": 3.55, "bonded": "Cl to 1 Si"}}, "at_the_top": {"bonds_to_the_slab_Å": {"Cl1–Si(s)": [2.65]}, "own_bonds_Å": {"Cl1–Si2": 2.37, "Si2–Cl3": 2.12, "Si2–Cl4": 2.14, "Si2–Si5": 2.44, "Si5–Cl6": 2.1, "Si5–Cl7": 2.08, "Si5–Cl8": 2.11}, "bader_charge_e": -0.83, "bader_charges_e": {"Cl1": -0.58, "Si2": 1.55, "Cl3": -0.74, "Cl4": -0.74, "Si5": 1.89, "Cl6": -0.73, "Cl7": -0.72, "Cl8": -0.75}, "work_function_eV": {"the_layer_alone": 2.35, "with_it": 4.14}, "wavenumbers_cm-1": "116i 19 20 36 38 40 46 57 69 84 109 126 129 135 157 168 192 226 305 417 457 467 495 528", "to_the_nearest_spectators_Å": ["Cl4–H(l) 2.69", "Cl6–H(l) 2.69", "Cl4–H(l) 2.83"], "structure_Å": "Cl1 0.00 0.00 2.39; Si2 0.53 -0.38 4.67; Cl3 -1.17 0.42 5.66; Cl4 0.30 -2.49 4.94; Si5 2.29 -0.01 6.32; Cl6 3.61 -1.64 6.31; Cl7 1.91 0.46 8.31; Cl8 3.43 1.59 5.57; Si(s) -1.00 0.09 -0.07; H(l) -2.30 -2.80 4.29; H(l) 5.34 -1.72 4.24; H(l) 1.94 -3.94 3.15"}}, "notes": ["Some of the clean face's values are from a cell of another width.", "In RPBE the reactant lies above the free molecule at this structure, so barriers and rates from that state mean little there."], "doubts": ["Some of these results are doubtful; see the notes after them."], "notes_on_the_results": {"doubts": ["Past the top one product has yet to bond to the surface. DFT didn't follow the rest of the way, so the barrier may be too low."]}, "run_times": ["a search for a fragment's layers with the learned potential PET-MAD (249 atoms): 7,604 s on 16 vCPUs (AMD EPYC).", "anneals by molecular dynamics, and relaxations with a learned potential, and not DFT (204 atoms): 134 s on one shared H100.", "relaxations with a learned potential, and not DFT (204 atoms): 2 s on one shared H100.", "rev-vdW-DF2 relaxation of a slab in our DFT code, 4 runs (204 atoms): 276 to 642 s each on 16 vCPUs (AMD EPYC).", "rev-vdW-DF2 single point on a slab in our DFT code, with a search for lower electronic states, 3 runs (204 to 212 atoms): 366 to 638 s each on 32 vCPUs (AMD EPYC, Intel Xeon).", "a search for a fragment's poses with the learned potential PET-MAD (152 atoms): 1,192 s on 16 vCPUs (Intel Xeon).", "a search for a step's saddles with the learned potential PET-MAD, 2 runs (152 to 212 atoms): 2,127 to 9,602 s each on 16 vCPUs (Intel Xeon).", "a search for a fragment's poses among spectators with the learned potential PET-MAD (212 atoms): 1,426 s on 16 vCPUs (Intel Xeon).", "rev-vdW-DF2 search for a saddle and its ends in our DFT code, with the learned potential PET-MAD choosing the steps (212 atoms): 9,689 s on 16 vCPUs (Intel Xeon).", "r²SCAN+rVV10 single point on a slab in our DFT code, with a search for lower electronic states, 2 runs (204 to 212 atoms): 314 to 337 s each on 32 vCPUs (Intel Xeon).", "optB88-vdW single point on a slab in our DFT code, with a search for lower electronic states, 2 runs (204 to 212 atoms): 161 to 275 s each on 32 vCPUs (Intel Xeon).", "RPBE single point on a slab in our DFT code, with a search for lower electronic states, 2 runs (204 to 212 atoms): 114 to 120 s each on 32 vCPUs (Intel Xeon).", "rev-vdW-DF2 single point on a slab in our DFT code, with a search for lower electronic states (204 atoms): 53 s on 16 vCPUs (AMD EPYC).", "rev-vdW-DF2 force constants of an adsorbate by finite differences in our DFT code, 2 runs (212 atoms): 1,221 to 1,511 s each on 16 vCPUs (Intel Xeon)."]}